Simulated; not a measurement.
{"formula": "TiAu4", "space_group": "I4/m", "property": "phonon-limited electrical resistivity", "method": {"name": "An attempt at harmonic phonons and their coupling to the electrons by linear response in r²SCAN, without spin–orbit coupling, and then at the Boltzmann equation, whose result our own script scales to the converged plasma energy", "program": "dft", "known_error": "In our tests it gave 0.35 to 1.6 times the measured resistivities of 37 compounds, and typically 0.85 times."}, "notes": ["Spin–orbit coupling is left out, which may matter with Au."], "caution": "Some of these results are doubtful; see the notes after them.", "structure": {"cell": {"a": 6.51, "c": 4.008}, "sites": [["Ti", "2a", 0, 0, 0], ["Au", "8h", 0.206, 0.3947, 0]], "relaxed_in": "r²SCAN", "starting_structure": "a calculated one from the Materials Project"}, "values": {"resistivity_300K_microohm_cm": null}, "ground_state": {"method": "r²SCAN", "program": "dft", "energy_above_hull_meV_per_atom": 0, "magnetic_order": "antiferromagnetic"}, "notes_on_the_results": {"notes": ["No value is given. The ground state has moments, which a run in PBEsol didn't keep, and this calculation is of the crystal without them.", "The run's numbers follow all the same. They may be far off.", "The DFT code relaxed the crystal again in r²SCAN, where its volume is 0.2% smaller. Linear response gave its harmonic phonons and their coupling to the electrons, on a mesh that stands for a supercell 12 Å wide. The electrons' smearing of 0.4 eV, with which the phonons were calculated, can hide a weak charge-density wave. For the sums over the Fermi surface, the phonons and their coupling were interpolated onto a much denser mesh.", "By the Boltzmann equation, phonons give a perfect crystal 29.7 μΩ cm at 300 K, as the inverse of its mean conductivity. It is 34.4 in the plane of a and b, and 23.3 along c.", "Carriers, in r²SCAN: a plasma energy of 2.74 eV, 0.52 states per eV per atom at the Fermi level, and a root mean square speed of 0.31 × 10⁶ m/s. The plasma energy is a root mean square over directions. It is 2.50 in the plane of a and b, and 3.18 along c.", "Scattering: λ = 0.19, and λ_tr = 0.24 with each collision counted by how much it turns the current. Half of λ_tr comes from phonons under 10.5 meV. The lifetime, by Drude's formula, is 21.9 fs.", "In μΩ cm, the resistivity is 1207 λ_tr over the square of the plasma energy in eV, times 0.97 for how fully 300 K excites the phonons, and times 0.78 for the rest: the current favours the states that scatter least, and the bands change within kT of the Fermi level. With only the temperature and the phonons' excitation changed, as in Ziman's formula, it rises by 0.353% per K at 300 K, and falls to 5.5 μΩ cm at 77 K, where that formula errs high. Half of the resistivity at 77 K comes from phonons under 8.6 meV.", "The mean free path, weighted by the current, is 12.9 nm. A square wire 8 nm wide along c, the best of three directions at right angles, would have 45.1 μΩ cm, if its walls scatter every electron diffusely. That isn't converged, so it isn't among the values.", "By Drude's formula, the resistivity is scaled from the plasma energy on the Fermi surface's mesh to the converged one. The mean free path isn't scaled, and its change with the mesh isn't given. With an eighth of the points on the mesh for the Fermi surface, the resistivity comes out 4% lower, and changes by up to 11% along single directions, and the wire's differs by 32%. That is usually mostly the coarser mesh's own error, and no error bar. The full mesh's density of states is within 3% of the converged one. The phonons' own mesh wasn't refined. The phonons were calculated directly at none of the wavevectors that would double the primitive cell, so an instability there could be missed.", "The remaining notes are on the crystal's structure and ground state.", "Learned potentials relaxed some other structures of this formula and put them higher, and DFT didn't calculate them, so one may still be lower.", "Only some starts reach its moments, and DFT often gives such a metal moments that the real one lacks, so this one's may not be real."]}, "run_times": {"this_property": ["r²SCAN single point, 2 runs (5 atoms): 5 s (108 k-points) and 14 s (1,215 k-points) on 4 vCPUs (AMD EPYC).", "r²SCAN relaxation (5 atoms, 500 k-points, 6 steps): 16 s on 4 vCPUs (AMD EPYC).", "r²SCAN DFPT electron–phonon coupling with its ground state, Boltzmann resistivity and Eliashberg equations (5 atoms, 9×9×9 k-mesh, 3×3×3 q-mesh, 22×22×22 fine k- and q-mesh): 36 min on 60 vCPUs (AMD EPYC).", "Together these used 36 vCPU-hours."]}}